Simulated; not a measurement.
{"material": "amorphous Ga₂Si₂O₇ on monolayer WSe₂", "family": "amorphous insulators on monolayer channels", "design": {"channel": "WSe2", "host": "Ga", "guest": "Si", "share": 0.5, "nitrogen": 0}, "what": "one cell of amorphous Ga₂Si₂O₇", "formula": "Ga22O77Si22", "method": "Quenched from the melt with the learned potential PET-MAD, which also gave the vibrations, and relaxed with its cell in r²SCAN (our DFT code). The gap with vibrations is from one snapshot, so its difference from the gap at rest is noisy. A gap is at Γ. It passes over one filled level for every 20 anions, and up to as many empty ones that are spread over fewer than ten atoms. The optical permittivity is from r²SCAN in VASP.", "check_against_measurements": {"summary": "This method failed its check, against 20 barriers for holes by photoemission on MoS₂ and WS₂ of one or more layers. A change of insulator was 1.31 eV off (root mean square), where 0.5 was allowed and predicting no change gives 1.28. The values were 1.0 eV off, and the worst, one each of TiO₂ and ZnO, 2.5 eV. Three changes of channel on silica were 0.95 eV off, against 0.57. Six conduction edges by internal photoemission were from 0.4 eV too low to 1.4 eV too high. These figures are from before hydrogen was tethered to the anions in the melt. The channel's gap, which the barrier for electrons subtracts, is unchecked, as are the density, the permittivity and the bonds.", "properties": {}}, "caveats": ["By our own rule, a cell is partly crystallised if its cations' strongest Bragg peak is over half a perfect crystal's. Glassy ones have 0.15 to 0.4 of it, and some lie between.", "The hybrid's gaps of these glasses can miss those of real films by about 2 eV either way. Silica's is 9.9 eV against a measured 8.9 (Afanas'ev and Stesmans, 2000)."], "quench_ps": 14.1, "partly_crystallised": false, "density_g_cm3": 3.048, "optical_permittivity_zz": 2.442, "gap_ev": {"r2scan": 3.362, "hse06": 4.568, "dielectric_dependent_pbe0": 6.982, "dielectric_dependent_pbe0_with_vibrations": 6.791}, "cations": {"Ga": {"anions_around": 4.182, "median_bond_angstrom": 1.889}, "Si": {"anions_around": 4.045, "median_bond_angstrom": 1.62}}, "largest_force_left_ev_angstrom": 0.023, "structure_from_learned_potential": {"lattice_angstrom": [[12.285, 0.0, 0.0], [0.0, 12.285, 0.0], [0.0, 0.0, 12.285]], "sites_fractional": [["O", 0.0363, 0.2838, 0.3725], ["Ga", 0.2578, 0.6609, 0.7055], ["Si", 0.1298, 0.6883, 0.4899], ["Ga", 0.8849, 0.6744, 0.5217], ["Si", 0.3652, 0.4752, 0.7534], ["O", 0.2019, 0.1234, 0.8342], ["O", 0.3341, 0.4218, 0.1691], ["O", 0.059, 0.1498, 0.1771], ["O", 0.8514, 0.8291, 0.4517], ["Si", 0.2193, 0.912, 0.1323], ["O", 0.629, 0.4532, 0.9619], ["Si", 0.9079, 0.3116, 0.3857], ["O", 0.3784, 0.877, 0.8763], ["O", 0.9008, 0.9486, 0.6514], ["Si", 0.7973, 0.0469, 0.169], ["Ga", 0.4467, 0.2541, 0.6584], ["O", 0.1979, 0.7036, 0.8398], ["Ga", 0.2985, 0.1209, 0.9645], ["O", 0.7488, 0.1164, 0.7215], ["Si", 0.2226, 0.8779, 0.5917], ["O", 0.8778, 0.6077, 0.0275], ["O", 0.2698, 0.8855, 0.2555], ["O", 0.5751, 0.9459, 0.9428], ["O", 0.2406, 0.5436, 0.0244], ["O", 0.509, 0.5473, 0.4681], ["O", 0.4944, 0.3475, 0.3637], ["Si", 0.8572, 0.068, 0.4108], ["O", 0.2054, 0.1156, 0.3358], ["Si", 0.5505, 0.2651, 0.2765], ["O", 0.4533, 0.24, 0.1889], ["O", 0.4177, 0.0712, 0.3521], ["O", 0.6712, 0.4343, 0.4523], ["Si", 0.7718, 0.3052, 0.1821], ["O", 0.1539, 0.6978, 0.3621], ["O", 0.4533, 0.4968, 0.8483], ["O", 0.8196, 0.7637, 0.6269], ["O", 0.0292, 0.5247, 0.8998], ["O", 0.3942, 0.5788, 0.6695], ["Ga", 0.205, 0.1527, 0.187], ["Si", 0.5385, 0.0607, 0.4016], ["O", 0.0907, 0.9393, 0.141], ["O", 0.8282, 0.0145, 0.2938], ["Si", 0.8042, 0.8917, 0.5661], ["Ga", 0.6132, 0.0515, 0.653], ["Si", 0.0259, 0.0482, 0.1008], ["O", 0.2377, 0.6325, 0.5505], ["Ga", 0.6728, 0.591, 0.4555], ["Ga", 0.2273, 0.1247, 0.6751], ["Si", 0.6942, 0.2375, 0.7528], ["O", 0.7813, 0.1759, 0.1667], ["O", 0.2688, 0.0354, 0.0976], ["O", 0.2778, 0.2344, 0.0726], ["O", 0.7832, 0.0129, 0.5015], ["Ga", 0.8503, 0.0207, 0.7806], ["O", 0.7916, 0.3579, 0.0643], ["O", 0.2957, 0.8045, 0.6708], ["Si", 0.3356, 0.5459, 0.1123], ["Ga", 0.5253, 0.8082, 0.4226], ["O", 0.1183, 0.8107, 0.5452], ["O", 0.1624, 0.9802, 0.6568], ["O", 0.5788, 0.9364, 0.3809], ["O", 0.8723, 0.6477, 0.8129], ["Ga", 0.094, 0.1646, 0.4294], ["Ga", 0.2826, 0.7301, 0.3005], ["O", 0.511, 0.3573, 0.5768], ["Ga", 0.0223, 0.0324, 0.6114], ["Ga", 0.7815, 0.7579, 0.3359], ["O", 0.3934, 0.7355, 0.4013], ["O", 0.9019, 0.0163, 0.0961], ["O", 0.5538, 0.0952, 0.5273], ["O", 0.8932, 0.3916, 0.4876], ["O", 0.4463, 0.3441, 0.9987], ["O", 0.7133, 0.2719, 0.8786], ["Si", 0.0936, 0.0449, 0.8638], ["O", 0.6373, 0.7182, 0.3775], ["Si", 0.7405, 0.3839, 0.9466], ["Ga", 0.572, 0.8185, 0.6891], ["O", 0.829, 0.7849, 0.2047], ["O", 0.8564, 0.3534, 0.2706], ["O", 0.3568, 0.3486, 0.7293], ["O", 0.9957, 0.0737, 0.777], ["O", 0.3575, 0.1436, 0.6245], ["Ga", 0.2969, 0.9958, 0.3661], ["O", 0.7876, 0.9728, 0.8999], ["Ga", 0.7755, 0.4181, 0.5678], ["Ga", 0.8103, 0.723, 0.0771], ["O", 0.1082, 0.1626, 0.5836], ["Ga", 0.4055, 0.6454, 0.5305], ["O", 0.1284, 0.9219, 0.8742], ["Ga", 0.1658, 0.5679, 0.9038], ["O", 0.061, 0.0922, 0.9811], ["O", 0.5697, 0.1937, 0.7276], ["O", 0.7545, 0.5684, 0.5994], ["O", 0.7179, 0.7961, 0.9947], ["Si", 0.5381, 0.4152, 0.4669], ["O", 0.0212, 0.6255, 0.525], ["O", 0.2399, 0.5165, 0.7785], ["Si", 0.6977, 0.9246, 0.9848], ["O", 0.6008, 0.1546, 0.3279], ["O", 0.9882, 0.0501, 0.4536], ["O", 0.8415, 0.1978, 0.4112], ["O", 0.4222, 0.0878, 0.8984], ["Si", 0.9045, 0.5612, 0.906], ["O", 0.6258, 0.7132, 0.771], ["O", 0.7013, 0.9847, 0.1051], ["O", 0.2904, 0.9303, 0.4939], ["Ga", 0.7565, 0.6674, 0.7284], ["O", 0.519, 0.958, 0.7401], ["O", 0.8284, 0.4539, 0.881], ["Ga", 0.2422, 0.8301, 0.9027], ["O", 0.647, 0.3315, 0.2173], ["O", 0.6828, 0.9104, 0.6296], ["O", 0.7383, 0.3302, 0.6756], ["Si", 0.4992, 0.4633, 0.9652], ["O", 0.2462, 0.8167, 0.0517], ["Si", 0.382, 0.316, 0.1093], ["Si", 0.4702, 0.9675, 0.8678], ["O", 0.5083, 0.7608, 0.5669], ["O", 0.4569, 0.5498, 0.0547], ["O", 0.3296, 0.6385, 0.2007], ["O", 0.8141, 0.6209, 0.3995]]}, "structure_after_r2scan": {"lattice_angstrom": [[12.349, -0.023, -0.031], [-0.023, 12.28, -0.175], [-0.031, -0.175, 12.158]], "sites_fractional": [["O", 0.0349, 0.2893, 0.3823], ["Ga", 0.2584, 0.66, 0.7045], ["Si", 0.1335, 0.6888, 0.4833], ["Ga", 0.8931, 0.6853, 0.5138], ["Si", 0.3617, 0.4704, 0.7444], ["O", 0.2033, 0.1256, 0.8357], ["O", 0.3452, 0.4258, 0.1708], ["O", 0.0629, 0.1553, 0.1824], ["O", 0.8525, 0.8298, 0.4482], ["Si", 0.2197, 0.9148, 0.1349], ["O", 0.6291, 0.4517, 0.9577], ["Si", 0.907, 0.3162, 0.3944], ["O", 0.3822, 0.8773, 0.88], ["O", 0.901, 0.9486, 0.6504], ["Si", 0.8015, 0.0513, 0.1686], ["Ga", 0.4489, 0.2496, 0.6529], ["O", 0.2013, 0.6999, 0.8425], ["Ga", 0.2973, 0.1212, 0.9684], ["O", 0.7472, 0.1131, 0.7244], ["Si", 0.2234, 0.8796, 0.5922], ["O", 0.8765, 0.6109, 0.0228], ["O", 0.2698, 0.8873, 0.2584], ["O", 0.5774, 0.9529, 0.942], ["O", 0.2426, 0.5277, 0.0189], ["O", 0.506, 0.5413, 0.4667], ["O", 0.4915, 0.3365, 0.3675], ["Si", 0.8578, 0.0718, 0.414], ["O", 0.2052, 0.1182, 0.3435], ["Si", 0.5515, 0.2592, 0.276], ["O", 0.4571, 0.2373, 0.1837], ["O", 0.4159, 0.0745, 0.354], ["O", 0.6696, 0.4301, 0.45], ["Si", 0.7722, 0.3088, 0.1871], ["O", 0.1573, 0.6936, 0.3546], ["O", 0.4544, 0.4828, 0.838], ["O", 0.818, 0.7625, 0.6232], ["O", 0.0288, 0.5267, 0.8952], ["O", 0.3917, 0.5779, 0.6673], ["Ga", 0.2083, 0.1563, 0.1941], ["Si", 0.5373, 0.0597, 0.3998], ["O", 0.0923, 0.9438, 0.1465], ["O", 0.8318, 0.0195, 0.2935], ["Si", 0.803, 0.8926, 0.5645], ["Ga", 0.6118, 0.0503, 0.6528], ["Si", 0.0297, 0.0519, 0.1047], ["O", 0.239, 0.6339, 0.5468], ["Ga", 0.6711, 0.588, 0.4613], ["Ga", 0.2292, 0.1308, 0.6764], ["Si", 0.6938, 0.235, 0.7562], ["O", 0.7857, 0.1801, 0.1659], ["O", 0.2701, 0.0378, 0.1026], ["O", 0.2778, 0.2369, 0.0775], ["O", 0.7834, 0.0134, 0.5012], ["Ga", 0.8511, 0.0209, 0.7816], ["O", 0.7889, 0.3657, 0.0711], ["O", 0.2876, 0.8075, 0.6783], ["Si", 0.3386, 0.5442, 0.1061], ["Ga", 0.5212, 0.8061, 0.4245], ["O", 0.1216, 0.8129, 0.5374], ["O", 0.1622, 0.9852, 0.6521], ["O", 0.5717, 0.9332, 0.3797], ["O", 0.8691, 0.6393, 0.8049], ["Ga", 0.0928, 0.1703, 0.4358], ["Ga", 0.284, 0.732, 0.295], ["O", 0.5182, 0.3561, 0.5813], ["Ga", 0.0222, 0.0368, 0.6143], ["Ga", 0.7743, 0.7516, 0.3366], ["O", 0.394, 0.7288, 0.3967], ["O", 0.9061, 0.0205, 0.0953], ["O", 0.5569, 0.0988, 0.5262], ["O", 0.8892, 0.3975, 0.4981], ["O", 0.4466, 0.3412, 0.9955], ["O", 0.7155, 0.2677, 0.8844], ["Si", 0.0969, 0.0453, 0.8635], ["O", 0.6349, 0.7154, 0.3856], ["Si", 0.7414, 0.3836, 0.9496], ["Ga", 0.5702, 0.82, 0.6898], ["O", 0.8187, 0.7803, 0.2053], ["O", 0.8567, 0.3567, 0.278], ["O", 0.3476, 0.3449, 0.7105], ["O", 0.9965, 0.0745, 0.7796], ["O", 0.3602, 0.1354, 0.6248], ["Ga", 0.2968, 0.9986, 0.3732], ["O", 0.7903, 0.9696, 0.8993], ["Ga", 0.7668, 0.4172, 0.5736], ["Ga", 0.8041, 0.7235, 0.0724], ["O", 0.1086, 0.1691, 0.5904], ["Ga", 0.4041, 0.6414, 0.5266], ["O", 0.1322, 0.9224, 0.868], ["Ga", 0.1667, 0.5643, 0.9014], ["O", 0.0688, 0.0911, 0.9847], ["O", 0.569, 0.1933, 0.7303], ["O", 0.7309, 0.5635, 0.6063], ["O", 0.7132, 0.7969, 0.9915], ["Si", 0.5383, 0.4108, 0.4682], ["O", 0.0243, 0.6283, 0.5179], ["O", 0.2385, 0.5129, 0.7733], ["Si", 0.6982, 0.9261, 0.983], ["O", 0.6014, 0.1477, 0.3227], ["O", 0.9877, 0.0547, 0.4573], ["O", 0.8415, 0.2016, 0.4181], ["O", 0.4205, 0.0898, 0.9015], ["Si", 0.9038, 0.5591, 0.9011], ["O", 0.6277, 0.722, 0.7748], ["O", 0.7056, 0.9866, 0.1054], ["O", 0.2987, 0.9252, 0.4966], ["Ga", 0.7524, 0.6677, 0.7246], ["O", 0.5172, 0.96, 0.7392], ["O", 0.8305, 0.4484, 0.8824], ["Ga", 0.2449, 0.8316, 0.8995], ["O", 0.6475, 0.3297, 0.2233], ["O", 0.6804, 0.9091, 0.6247], ["O", 0.7396, 0.3253, 0.6794], ["Si", 0.4994, 0.4583, 0.9582], ["O", 0.2438, 0.8199, 0.05], ["Si", 0.3857, 0.3163, 0.109], ["Si", 0.4705, 0.9705, 0.8691], ["O", 0.5011, 0.7604, 0.5689], ["O", 0.4573, 0.5501, 0.045], ["O", 0.3298, 0.6455, 0.1875], ["O", 0.8115, 0.6187, 0.4036]]}, "run_times": ["r²SCAN and HSE06 on the channel in our DFT code, 2 runs (3 to 12 atoms): 24 to 45 s each on 16 vCPUs (AMD EPYC, Intel Xeon).", "melt, quench and vibrations of the glass with PET-MAD, 6 runs (121 atoms): 2,472 to 2,570 s each on 4 vCPUs (AMD EPYC).", "r²SCAN relaxation of the glass in our DFT code, 6 runs (121 atoms): 271 to 536 s each on 16 vCPUs (AMD EPYC, Intel Xeon).", "levels of the glass in our DFT code, once with HSE06 and twice with dielectric-dependent PBE0, 6 runs (121 atoms): 306 to 722 s each on 16 vCPUs (AMD EPYC).", "melt and quench of the film with PET-MAD, 16 runs (155 atoms): 1,133 to 2,859 s each on 4 vCPUs (AMD EPYC, Intel Xeon).", "relaxation of the sheet on the film with PET-MAD and D3, 16 runs (191 atoms): 289 to 915 s each on 4 vCPUs (AMD EPYC, Intel Xeon).", "r²SCAN+rVV10 relaxation of the stack in our DFT code, 16 runs (191 atoms): 80 to 355 s each on 16 vCPUs (AMD EPYC, Intel Xeon)."]}